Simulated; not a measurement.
{"material": "amorphous Si₂₀Sb₆Se₇₄", "family": "infrared chalcogenide glasses", "design": {"base": "Se", "second": "Sb", "second_percent": 6, "third": "Si", "third_percent": 20, "fourth": null, "fourth_percent": 0}, "nominal_atomic_percent": {"Sb": 6.0, "Se": 74.0, "Si": 20.0}, "method": "One cell of this glass, which learned potentials quenched from the melt and DFT then relaxed. One cell's values scatter about the glass's. The melts were cooled under a load, which was chosen to bring six trial glasses near their measured densities. So fast a quench leaves more disorder than a real glass has, and the composition may really crystallise or unmix. VASP then calculated the cells in r²SCAN+rVV10 at one k-point, without spin. A cell counts as relaxed if no force is over 0.15 eV/Å. A learned potential proposes how the ions follow a strain or a field, and directions in which it slides are pinned. That can leave one cell's modulus a fifth too high. The moduli are Voigt's averages, an upper bound. Neighbours are counted within 0.4 Å of the sum of their covalent radii but not across four-membered rings, and their means are over the atoms. The mean bond length averages each kind of bond's median. The formation energy is from the elements' crystals and molecules, whose runs had their own cutoff and k-meshes, with no correction. The electrons' responses are plain r²SCAN's. The spectrum is of independent electrons on a finer mesh, with the empty bands raised by HSE06's shift. Tauc's line is fitted where α is 100,000 to 400,000 per cm. The index is at 1550 nm, from that spectrum alone. The index leaves out the defects' absorption, below the Tauc gap or under 0.25 eV in r²SCAN. A nearly gapless cell's index can be a fifth from the others'.", "check_against_measurements": {"summary": "Against measurements on chalcogenide films and glasses, this method's mean error, and its root-mean-square error in a change, were: density 3% low and 4% (32 cases, and 1 with no value); Young's modulus 14% low and 20% (32 cases); index 7% high and 11% (18 cases); dielectric constant κ 4% high and 24% (8 cases, and 2 with no value); Tauc gap 22% low and 29% (27 cases). Over amorphous materials of all sorts, they were 1% high and 2% for 50 bond lengths, and 1% high and 13% for 53 coordination numbers. Between like materials the Tauc gap did no better than predicting no change. There were too few cases to judge dielectric constant κ. No formation energy or thermal conductivity was compared.", "properties": {"density": {"bar": "met", "least_change_taken_as_resolved": "10%"}, "Young's modulus": {"bar": "missed, with an error in a change of 20%, against a bar of 13% and 44% for predicting no change", "least_change_taken_as_resolved": "22%"}, "refractive index": {"bar": "missed, with an error in a change of 11%, against a bar of 3.5% and 22% for predicting no change", "least_change_taken_as_resolved": "13%"}, "mean bond length": {"bar": "missed, with an error in a change of 2.7% among films, against a bar of 2% and 22% for predicting no change", "least_change_taken_as_resolved": "4%"}, "mean coordination number": {"bar": "missed, with an error in a change of 13% (15% among films), against a bar of 10% and 69% for predicting no change", "least_change_taken_as_resolved": "17%"}}, "failed": {"Tauc gap, between like materials": "an error in a change of 29%, against a bar of 9% and 24% for predicting no change"}}, "atoms_in_the_cell": {"Sb": 6, "Se": 74, "Si": 20}, "density_g_per_cm3": 3.701, "youngs_modulus_gpa": 13.322, "mean_coordination": 2.46, "mean_bond_length_angstrom": 2.353, "formation_energy_ev_per_atom": -0.252, "refractive_index": 2.307, "tauc_gap_ev": 1.894, "bulk_modulus_gpa": 10.153, "shear_modulus_gpa": 5.198, "hse06_gap_between_levels_at_gamma_ev": 0.352, "failures": ["It gave no response to a field. Its gap in r²SCAN is under 0.25 eV, which is too narrow for a finite field."], "structure_from_the_learned_potential": {"cubic_cell_side_angstrom": 14.74, "positions_angstrom": {"Sb": [[13.059, 3.699, 7.736], [5.433, 0.627, 11.491], [14.642, 14.291, 14.083], [4.173, 7.127, 12.68], [11.24, 6.677, 4.828], [0.37, 8.553, 0.974]], "Se": [[1.116, 8.591, 6.685], [11.466, 13.038, 12.361], [14.039, 9.289, 9.455], [1.801, 7.537, 11.47], [9.262, 7.812, 3.469], [0.392, 3.958, 10.922], [6.288, 12.191, 6.94], [0.459, 11.134, 1.696], [6.363, 13.298, 3.496], [7.607, 12.125, 11.964], [11.823, 11.73, 7.39], [14.202, 5.038, 5.827], [13.64, 10.105, 13.256], [0.337, 12.75, 6.834], [4.266, 9.632, 8.56], [3.858, 12.907, 1.074], [10.061, 4.598, 5.831], [8.227, 4.568, 1.888], [4.017, 6.51, 7.804], [9.13, 6.737, 11.228], [12.298, 0.162, 8.997], [5.521, 6.954, 3.003], [0.77, 7.224, 3.205], [3.926, 4.156, 7.834], [11.611, 4.014, 3.24], [2.609, 7.005, 5.934], [13.167, 9.925, 4.508], [10.413, 8.266, 6.879], [5.376, 12.798, 11.858], [1.762, 5.749, 10.032], [0.501, 2.544, 3.431], [10.232, 1.642, 14.095], [3.297, 8.761, 0.325], [2.853, 0.506, 11.125], [12.955, 6.687, 11.968], [1.021, 5.282, 0.034], [8.941, 0.716, 10.965], [6.73, 8.528, 6.018], [11.769, 9.59, 9.993], [4.769, 4.281, 0.514], [7.037, 7.117, 14.293], [3.989, 1.473, 3.121], [6.597, 10.203, 1.34], [11.062, 3.623, 10.977], [5.648, 6.587, 10.451], [12.913, 1.755, 6.05], [11.409, 11.585, 1.349], [14.38, 12.5, 10.415], [0.545, 2.81, 8.916], [10.331, 5.302, 14.228], [6.136, 0.603, 8.974], [9.131, 11.168, 4.712], [7.66, 3.536, 8.19], [6.352, 0.988, 0.55], [7.413, 3.696, 12.528], [13.021, 13.365, 3.938], [10.267, 9.236, 13.394], [6.931, 3.41, 3.474], [3.983, 10.181, 3.669], [8.35, 13.115, 13.981], [13.874, 1.165, 12.174], [13.979, 7.606, 7.773], [2.088, 5.636, 2.073], [13.782, 3.969, 0.263], [4.933, 9.561, 12.269], [8.63, 12.226, 6.755], [2.819, 13.981, 9.144], [4.081, 0.701, 7.843], [1.693, 1.228, 0.213], [5.857, 3.572, 6.651], [12.53, 8.062, 1.429], [13.03, 0.505, 1.129], [7.635, 9.711, 9.521], [8.811, 5.498, 7.721]], "Si": [[12.957, 14.196, 11.056], [5.514, 2.609, 1.887], [13.442, 12.993, 8.395], [6.372, 5.745, 1.268], [8.895, 8.975, 5.371], [14.632, 2.116, 1.303], [6.324, 10.041, 7.663], [11.955, 9.774, 0.1], [13.216, 11.411, 2.759], [13.277, 11.894, 5.652], [5.637, 8.837, 10.245], [8.377, 5.683, 13.106], [9.404, 2.593, 12.191], [9.794, 14.505, 12.882], [4.812, 8.885, 1.968], [10.966, 5.633, 12.053], [5.221, 11.645, 2.437], [12.113, 8.833, 12.116], [5.109, 14.517, 2.039], [13.334, 3.378, 4.463]]}}, "structure_relaxed_by_dft": {"cubic_cell_side_angstrom": 14.739, "positions_angstrom": {"Sb": [[12.852, 3.866, 7.56], [5.354, 0.741, 11.492], [0.169, 14.284, 13.83], [4.305, 7.139, 12.848], [11.412, 6.663, 4.811], [0.255, 8.569, 0.951]], "Se": [[0.969, 8.56, 6.732], [11.5, 13.063, 12.329], [14.084, 9.325, 9.528], [1.741, 7.321, 11.936], [9.323, 7.648, 3.541], [0.419, 3.952, 10.861], [6.327, 12.193, 6.925], [0.371, 11.187, 1.505], [6.453, 13.213, 3.349], [7.533, 12.173, 12.017], [11.875, 11.748, 7.311], [14.283, 5.009, 5.725], [13.568, 10.1, 13.195], [0.333, 12.928, 6.724], [4.285, 9.706, 8.571], [3.772, 12.909, 1.107], [10.212, 4.602, 5.958], [8.29, 4.459, 1.885], [3.927, 6.656, 7.808], [9.08, 6.708, 11.193], [12.227, 0.187, 8.943], [5.81, 6.972, 3.132], [0.494, 7.621, 3.379], [3.848, 4.27, 7.744], [11.692, 4.115, 3.192], [2.603, 7.153, 5.877], [13.23, 10.016, 4.435], [10.563, 8.282, 6.884], [5.323, 12.919, 11.995], [1.899, 5.736, 10.283], [0.429, 2.245, 3.369], [10.285, 1.665, 14.074], [3.314, 8.185, 0.532], [2.777, 0.69, 11.151], [12.924, 6.659, 11.887], [1.06, 5.173, 0.493], [8.869, 0.669, 11.004], [6.821, 8.511, 6.107], [11.778, 9.537, 9.904], [4.715, 4.342, 0.699], [7.077, 7.076, 14.341], [4.022, 1.413, 3.175], [6.507, 10.163, 1.14], [11.018, 3.585, 10.914], [5.582, 6.593, 10.382], [12.881, 1.798, 6.026], [11.308, 11.565, 1.312], [14.376, 12.53, 10.328], [0.439, 2.974, 8.794], [10.357, 5.292, 14.18], [6.073, 0.608, 8.984], [9.169, 11.083, 4.66], [7.64, 3.653, 8.231], [6.288, 0.991, 0.493], [7.389, 3.675, 12.535], [12.989, 13.434, 3.817], [10.192, 9.239, 13.293], [7.024, 3.259, 3.473], [4.034, 10.121, 3.627], [8.415, 13.086, 14.029], [13.944, 1.184, 12.035], [14.34, 7.327, 8.242], [1.488, 5.551, 2.74], [13.801, 3.896, 0.207], [4.913, 9.57, 12.305], [8.678, 12.148, 6.705], [2.681, 14.208, 9.115], [4.022, 0.874, 7.856], [1.8, 1.293, 0.091], [5.856, 3.728, 6.679], [12.437, 8.059, 1.344], [13.187, 0.264, 0.878], [7.632, 9.737, 9.596], [8.877, 5.589, 7.718]], "Si": [[12.943, 14.222, 10.98], [5.512, 2.578, 1.914], [13.442, 13.07, 8.313], [6.446, 5.693, 1.357], [8.994, 8.911, 5.398], [14.643, 1.998, 1.173], [6.377, 10.078, 7.701], [11.862, 9.785, 0.018], [13.171, 11.47, 2.653], [13.301, 12.005, 5.561], [5.609, 8.851, 10.265], [8.378, 5.646, 13.1], [9.382, 2.564, 12.184], [9.811, 14.498, 12.9], [4.91, 8.752, 2.013], [10.932, 5.602, 11.985], [5.207, 11.599, 2.338], [12.065, 8.813, 12.047], [5.114, 14.488, 2.015], [13.391, 3.337, 4.38]]}}, "run_times": ["melt and quench on a learned NEP in LAMMPS, and an anneal on PET-MAD-S 1.6, 6 runs (100 atoms): 920 to 1,137 s each on 4 vCPUs (AMD EPYC).", "r²SCAN+rVV10 relaxation in VASP, 6 runs (100 atoms): 755 to 2,457 s each on 16 vCPUs (AMD EPYC, Intel Xeon).", "r²SCAN response to a field in VASP (100 atoms): 3,266 s on 16 vCPUs (AMD EPYC).", "r²SCAN+rVV10 force constants in VASP (100 atoms): 972 s on 16 vCPUs (AMD EPYC).", "r²SCAN+rVV10 elastic constants in VASP, 6 runs (100 atoms): 810 to 1,800 s each on 16 vCPUs (AMD EPYC).", "HSE06 levels in VASP, 4 runs (100 atoms): 186 to 1,752 s each on 16 vCPUs (AMD EPYC).", "r²SCAN optical spectrum in VASP, 4 runs (100 atoms): 721 to 1,063 s each on 16 vCPUs (AMD EPYC).", "r²SCAN response to a field in VASP, with no result, 3 runs: 75 to 201 s each on 16 vCPUs (AMD EPYC)."]}